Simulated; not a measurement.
{"formula": "ScF3", "space_group": "Pm-3m", "property": "the elastic constants, and the bulk, shear and Young's moduli", "method": {"name": "small strains, starting from the crystal as relaxed in LAK", "program": "VASP 6.6.1", "run_in": "LAK", "as_run": ["The strained cells have a finer grid for the orbitals than the relaxation had (PREC = Accurate).", "VASP strained the relaxed crystal, in LAK."], "in_general": "The cell is strained slightly along each independent direction, its atoms are relaxed, and the elastic constants are read from the stresses, in the ground state's own method and magnetic order. The moduli are Hill's means for a dense polycrystal at 0 K. They say how a perfect crystal gives at first, and nothing of when it yields or breaks. Our DFT code, VASP or ABINIT gives the forces and stresses, and our own scripts fit the constants to them. Outside our DFT code they also relax the atoms, and they correct VASP's stress for its cutoff."}, "notes": ["VASP strained the relaxed crystal, in LAK."], "caution": "Some of these results are doubtful; see the notes after them.", "structure": {"cell": {"a": 4.041}, "sites": [["Sc", "1a", 0, 0, 0], ["F", "3d", 0.5, 0, 0]], "relaxed_in": "LAK", "starting_structure": "a measured one from the Crystallography Open Database"}, "values": {"bulk_modulus_in_GPa": 100, "shear_modulus_in_GPa": 44, "Young's_modulus_in_GPa": 115}, "notes_on_the_results": {"notes": ["Elastic constants in GPa (atoms relaxed under strains of about 1%): C₁₁ = 263, C₁₂ = 19.0, C₄₄ = 18.7.", "A polycrystal, by Hill's mean: bulk modulus 100 GPa, shear modulus 44.1 GPa, Young's modulus 115 GPa, Poisson's ratio 0.31. The crystal is so anisotropic that the mean is only a rough guide, since Reuss's and Voigt's bounds put the shear modulus between 28.2 and 59.9 GPa.", "The strained cells have a finer grid for the orbitals than the relaxation had (PREC = Accurate).", "Each strained cell's stress is from a further run on its relaxed atoms, which was restarted until that stress changed by under 0.004 GPa."]}, "run_times": {"this_calculation": ["The learned potential PET-OMat, finite-difference Hessian to precondition DFT's relaxation, 2 runs (4 atoms): 1 s each on 4 vCPUs (Intel Xeon).", "VASP, LAK relaxation in a fixed cell for the elastic constants, 2 runs (4 atoms, 7×7×7 k-mesh, 1 step): 57 s to 1.8 min each on 4 vCPUs (AMD EPYC).", "VASP, LAK single point for the elastic constants, 2 runs (4 atoms, 7×7×7 k-mesh, restarted until its stress was steady): 2.6 to 3.0 min each on 4 vCPUs (AMD EPYC).", "Together these used 34 vCPU-minutes."]}}